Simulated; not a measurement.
{"formula": "CuZn2AlSe4", "space_group": "I-42m", "property": "point defect", "of": {"defect": "Al on Zn's site"}, "method": {"name": "HSE06 supercell at one k-point, with the atoms held where r²SCAN left them after a search in PBEsol, and corrected for its size", "program": "VASP 6.6.1, with our DFT code for the band gap and the permittivities, and pydefect 0.10.1 for the correction", "known_error": "This sort of defect wasn't checked systematically, but donors' levels deeper than 0.1 eV were 0.3 eV from measured ones on average, and anion vacancies' 0.5 eV."}, "notes": ["Charges from +1 to −1 were calculated, in a supercell of 48 atoms whose images lie 10.5 Å apart. There, at one mean-value k-point, away from Γ, VASP relaxed ten defect structures with PBEsol, and then, with r²SCAN, the best at each charge that the defect held. A relaxation stops, often at its first step in the second functional, once it is predicted to gain under 4 meV more in the first or 8 meV in the second, and that gain is counted. One that runs out of steps may have up to 50 meV left. The size correction (after Kumagai and Oba) uses a static permittivity of 9.3.", "Only the nearest neighbours are listed, so longer bonds may be left out.", "A shallow level's depth isn't the hybrid's own, since the model takes its mass and permittivity from the study in r²SCAN.", "The remaining notes are on the crystal's structure and ground state.", "r²SCAN puts Cu's and Ag's filled d levels too high, so such a compound's gap is typically 0.6 to 1.1 eV too narrow, and can close."], "structure": {"cell": {"a": 5.633, "c": 11.182}, "sites": [["Cu", "2a", 0, 0, 0], ["Zn", "4d", 0, 0.5, 0.25], ["Al", "2b", 0, 0, 0.5], ["Se", "8i", 0.2485, 0.2485, 0.3781]], "relaxed_in": "r²SCAN", "starting_structure": "a calculated one, made by putting other elements into a structure from the Materials Project or the Crystallography Open Database and relaxing it with the learned potential PET-OMat"}, "values": {"host_band_gap_eV": 2.24, "stable_charges": [1, 0], "transition_levels": [{"charges": "+1/0", "above_valence_band_eV": 2.21, "below_conduction_band_eV": 0.02, "kind": "shallow donor"}]}, "ground_state": {"method": "r²SCAN", "program": "our DFT code", "energy_above_hull_meV_per_atom": 0, "magnetic_order": "none"}, "notes_on_the_results": {"notes": ["VASP then ran HSE06 on two of the defect's structures and on the perfect cell, with the atoms held. Those are the states that were stable in r²SCAN or might become so, and the hybrid hasn't tested any other charge. The valence-band top is the perfect cell's highest level, moved by r²SCAN's step from its k-point to the true top, and the gap of 2.2 eV is HSE06's by our DFT code.", "As the Fermi level rises through the gap, the defect's charge goes from +1 to 0. (+1/0) is shallow: no deeper state of its electron was found, and a hydrogen-like model with a calculated band mass of 0.15 free-electron masses binds it by roughly 0.024 eV. No negative state was found to be stable in the gap.", "Counting from the valence-band top, the study from r²SCAN's energies, in the same gap, has (+1/0) shallow, about 0.024 eV from the conduction-band bottom by a hydrogen-like model.", "At a charge of +1, it has 4 Se at 2.41 Å, where Zn had 4 Se at 2.45 Å."]}, "run_times": {"this_property": ["Our DFT code, r²SCAN single point (8 atoms, 75 k-points): 11 s on 4 vCPUs (AMD EPYC).", "Our DFT code, HSE06 single point (8 atoms, 75 k-points): 30 s on 16 vCPUs (AMD EPYC).", "Our DFT code, r²SCAN single point with band energies (8 atoms, 5×5×5 k-mesh, bands at 4 k-points): 12 s on 4 vCPUs (AMD EPYC).", "Our DFT code, r²SCAN DFPT Γ-point phonons, permittivity and Born charges with their ground state (8 atoms, 147 k-points, further k-points of its own for the field's response): 46 s on 16 vCPUs (AMD EPYC).", "pydefect, finite-size charge corrections, 11 runs: 2 to 3 s each on 4 vCPUs (AMD EPYC), summing to 24 s.", "Its runs, timed or not, include those on the perfect crystal, and the semilocal search for the defect's structures."]}}